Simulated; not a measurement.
{"formula": "Ca2Ge", "space_group": "Pnma", "property": "point defect", "of": {"defect": "As on Ge's site"}, "method": {"name": "r²SCAN supercell at one k-point, searched from several starting structures in PBEsol, corrected for its size, and set against HSE06's band edges", "program": "VASP 6.6.1, with our DFT code for the band edges and the permittivity, and pydefect 0.10.1 for the correction", "known_error": "Twenty donors' levels were 0.15 eV from measured ones on average, but the seven deeper than 0.1 eV were 0.4 off and the worst 1.4; formation energies were 0.5 eV off for Schottky and Frenkel pairs, nearly all in halides, and a like calculation of neutral oxygen vacancies was 0.8 eV off."}, "notes": ["Charges from +1 to −1 were calculated, in a supercell of 48 atoms whose images lie 11.8 Å apart. There, at one mean-value k-point, away from Γ, VASP relaxed ten defect structures with PBEsol, and then, with r²SCAN, the best at each charge that the defect held. A relaxation stops, often at its first step in the second functional, once it is predicted to gain under 4 meV more in the first or 8 meV in the second, and that gain is counted. One that runs out of steps may have up to 50 meV left. The size correction (after Kumagai and Oba) uses a static permittivity of 23 to 27 by axis.", "Only the nearest neighbours are listed, so longer bonds may be left out."], "caution": "Some of these results are doubtful; see the notes after them.", "values": {"host_band_gap_eV": 0.74, "stable_charges": [1, 0], "transition_levels": [{"charges": "+1/0", "above_valence_band_eV": 0.73, "below_conduction_band_eV": 0.01, "kind": "shallow donor"}], "formation_energy_with_fermi_level_at_valence_band_top_eV": {"+1": -0.31, "0": 0.42}, "formation_energy_with_fermi_level_in_mid_gap_eV": 0.06, "growth_for_these_energies": {"favours_the_defect": "most", "chemical_potentials_from_elements_at_0_K_eV": {"As": -3.5, "Ge": -2.17}, "in_equilibrium_with": ["elemental Ca", "solid Ca₅As₃ from the Materials Project"]}}, "structure": {"cell": {"a": 7.654, "b": 4.832, "c": 9.015}, "sites": [["Ca", "4c", 0.0188, 0.25, 0.1768], ["Ca", "4c", 0.1531, 0.25, 0.5757], ["Ge", "4c", 0.2536, 0.25, 0.8966]], "relaxed_in": "r²SCAN", "starting_structure": "a calculated one from the Materials Project"}, "ground_state": {"method": "r²SCAN", "program": "our DFT code", "energy_above_hull_meV_per_atom": 0, "magnetic_order": "none"}, "notes_on_the_results": {"notes": ["Aligned by the mean electrostatic potential, HSE06's valence-band top lies 0.06 eV below r²SCAN's, and its conduction-band bottom 0.08 eV above r²SCAN's, whose gap is 0.60 eV with the supercell's settings. Unless it is said below, a deep level stays put while those edges move, so its depth changes by that edge's shift.", "The level (+1/0) is shallow: no deeper state of its electron was found by a search that began in PBEsol, and a hydrogen-like model with a calculated band mass of 0.31 free-electron masses binds it by under 0.01 eV.", "At a charge of +1, it has 9 Ca at 2.99 to 3.66 Å, where Ge had 9 Ca at 2.99 to 3.58 Å.", "At a charge of −1 the extra electrons spread widely from each of the search's usual starting structures that settled in PBEsol, whose conduction band lies too low. So four distorted starting structures were relaxed again at a k-point where that band lies 0.23 eV higher. None gave a settled structure with those electrons localised in the gap. A DX centre isn't ruled out.", "With the Fermi level less than 0.31 eV above the valence-band top its energy is below zero, so it would form until it had pushed the Fermi level back.", "Another form of this crystal is 1 meV per atom lower, so this one may be unstable to a distortion that this supercell can't hold.", "The remaining notes are on the crystal's structure and ground state.", "At its size, the gap in r²SCAN is typically 20 to 40% too narrow, by our tests, and can be under half the real one."]}, "run_times": {"this_property": ["Our DFT code, r²SCAN single point (12 atoms, 45 k-points): 9 s on 4 vCPUs (AMD EPYC).", "Our DFT code, HSE06 single point with band energies (12 atoms, 54 k-points, bands at 3 k-points): 2.9 min on 16 vCPUs (AMD EPYC).", "Our DFT code, r²SCAN single point with band energies (12 atoms, 72 k-points, bands at 4 k-points): 10 s on 4 vCPUs (AMD EPYC).", "Our DFT code, r²SCAN DFPT Γ-point phonons, permittivity and Born charges with their ground state (12 atoms, 120 k-points, further k-points of its own for the field's response): 1.8 min on 16 vCPUs (AMD EPYC).", "pydefect, finite-size charge corrections, 9 runs: 2 to 3 s each on 4 vCPUs (AMD EPYC), summing to 19 s.", "Its runs, timed or not, include those on the perfect crystal, and any on an element, but not those behind its hull of competing phases."]}}